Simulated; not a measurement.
{"film": "amorphous In–Zn oxide (In:Zn = 2:1)", "defect": "one added H", "method": "Plane-wave PAW DFT in VASP 6.6.1, with the potentials In_d, Ga_d_GW, Zn, O and H, at 450 eV, in a periodic amorphous cell of about 72 metal atoms, made self-consistent at the one k-point (¼, ¼, ¼). Each run begins with a rough one in PBEsol, which in a charged cell gives a BRMIX warning, as it starts from neutral atoms. Every run is a single point at a structure that r²SCAN relaxed in our DFT code, in a cell that a learned potential had quenched. A defect's structure is a minimum from a search about one site. It needn't be the lowest there, nor its charge the stable one. The cell has one defect for about 100 O, and a uniform background cancels any charge. Its O are matched to the perfect film's by the least movement, which also names any vacant site, and a distance from the defect is from the nearest of that site and its H. r²SCAN and LAK are meta-GGAs, and HSE06 is a screened hybrid. A shift is a core electron's binding energy, as XPS sees it, less its element's mean in the perfect cell. An initial-state shift has no hole, and is that of the depth of r²SCAN's 1s level, for the metals too. A shift with the hole comes from the cost in total energy of taking an electron from one atom's O 1s, In 3d, Ga 2p or Zn 2p shell and out of the cell, while the valence electrons relax, without spin, and the atoms and the other core electrons are held. That cost less the 1s level's depth is set against its mean over eight O, or two atoms of that metal, drawn at random from the perfect cell, and the difference is added to the initial-state shift. A defect's cell is aligned with the perfect one on the levels of the half of the atoms that lie furthest from the defect. The atoms described are any hydroxyl's O, the nearest metal to any H on metal and, where electrons are trapped, the nearby metal or pair of metals whose spheres gain most s electrons in r²SCAN. Beside an H, those must also match the metals that hold the electrons in our DFT code. If that leaves no O or no metal, the most changed one is added, which is that within 4 Å whose 1s level the defect moves most, up or down. In, Ga and Zn count as bonded to O within 2.65, 2.35 and 2.5 Å, and to H within 2.45, 2.2 and 2.25, and H to O within 1.3.", "film's_making": "The film is modelled by 8 cubic, periodic and stoichiometric cells of 168 atoms, with no surface and no hydrogen of their own. A learned potential cooled each from a melt, at 30 K/ps from 1,900 to 700 K, at no pressure. Most compositions were cooled more slowly, but those like this one then tend to crystallise. r²SCAN relaxed the cells to zero pressure, though a cube keeps a shear stress of about 1 GPa, and aged them: it put a vacancy (neutral, and +2) or a proton at each O, or a hydride beside each metal atom, relaxed, undid that and relaxed again, and kept any form that was over 0.04 eV lower with no O–O or metal–metal bond. A wider search can still find lower ones. A sputtered or ALD film isn't made so, and its structure may differ.", "known_errors": "An initial-state shift can have the wrong sign beside a defect: in our first 450 or so defects, r²SCAN's hole added 0.4 to 1.0 eV at a hydroxyl, and took 0.3 to 1.0 eV from a metal with trapped electrons, 0.2 ± 0.1 from a hydride's metal and 0.1 ± 0.2 from an O beside a vacancy. Beside a charged defect that was alone, with no free carriers, the shifts would be roughly 0.2 eV higher for each positive charge and lower for each negative one, which can be 100% of them, and that isn't added. The few drawn atoms leave the zero of the shifts with a hole unsure by about 0.04 eV, or 8% of a shift of 0.5 eV. In five defects' cells, a cutoff of 600 eV or four k-points moved r²SCAN's shifts by at most 0.01 eV, or 2% of their mean size. Between gases, such shifts were within about 5% of those of PySCF with all electrons, though each metal had only two or three gases. No larger cell was tried, and no second code has repeated a film.", "lab_check": "Against hydroxyls' measured O 1s shifts in eight crystalline hydroxides and oxyhydroxides, r²SCAN's were 14% (0.16 eV) off on average, mostly too small, which passes our bar of 25%. LAK's and HSE06's were 12% off. In amorphous InGaZnO₄, ZnGa₂O₄ and ZnAl₂O₄, seven separations of O 1s from a metal's line, less the same in that metal's own oxide, were 92% (0.23 eV) off in r²SCAN, which misses that bar, though the sources themselves scatter by 0.1 to 0.3 eV. The shifts of metal–metal bonds in GaSe and InSe had the right sign and were 33% too small, but are too few for a test. No shift at a vacancy or a hydride was checked.", "series": "XPS shifts: added H atoms in amorphous In–Zn oxide (In:Zn = 2:1)", "cell": {"name": "cell 8, site 105", "atoms_with_no_defect": "In48 Zn24 O96", "side_Å": 13.08, "film's_density_g/cm³": 6.48}, "charge": "+1", "hydrogen_is": "a hydroxyl", "atoms_within_4_Å_of_the_defect_or_described_below,_by_their_numbers_in_this_cell,_xyz_in_Å": "H 168: 0.00 0.00 0.00; O 78: -0.86 -0.25 -0.39; O 90: 1.85 0.55 -0.41; O 127: -0.56 1.91 1.33; Zn 64: 1.12 2.13 0.39; In 20: -0.05 -1.55 -1.94; Zn 60: -2.16 1.22 0.44; In 10: -2.11 -1.77 0.74; O 125: 1.69 -2.16 -0.83; Zn 53: 2.94 -0.76 0.42; O 161: -0.38 -2.31 2.03; O 105: -0.89 -3.01 -0.42; In 28: 1.94 1.07 -2.42; O 141: -3.02 -0.12 1.68; O 133: -1.37 -0.16 -3.23; O 73: 1.23 2.97 -1.41; In 42: 1.04 -3.43 0.68; O 137: 2.41 -2.01 1.88; O 155: 1.60 -0.89 -3.24; Zn 52: -0.91 1.63 3.22; Zn 57: -3.04 -0.16 -2.22; In 37: 0.96 -1.56 3.36; O 91: -3.52 1.20 -0.92; Zn 55: -0.49 3.05 -2.28", "atoms": [{"line": "O 1s of atom 78", "is": "a hydroxyl's O", "neighbours_(and_how_many_O_each_metal_has)": "Zn at 2.13 Å (5 O), In at 2.17 Å (6 O), In at 2.27 Å (6 O); H at 0.978 Å", "from_the_defect_Å": 0.98, "in_the_perfect_film": "Zn at 2.00 Å (4 O), In at 2.07 Å (6 O), In at 2.15 Å (6 O), Zn at 2.16 Å (5 O)", "moved_from_there_Å": 0.39, "initial-state_shift_in_r²SCAN_eV": 0.56, "of_which_the_change_from_the_perfect_film_eV": 1.38, "shift_with_the_hole_eV": {"r²SCAN": 1.28, "LAK": 1.41, "HSE06": 1.28}}, {"line": "Zn 2p of atom 57", "is": "the most changed metal within 4 Å", "neighbours": "O at 1.94, 1.96, 2.06 and 2.10 Å; nearest metal Zn at 2.93 Å", "from_the_defect_Å": 3.77, "in_the_perfect_film": "O at 1.96, 1.97, 2.09, 2.16 and 2.33 Å; nearest metal Zn at 2.87 Å", "moved_from_there_Å": 0.31, "initial-state_shift_in_r²SCAN_eV": 0.26, "of_which_the_change_from_the_perfect_film_eV": 0.44, "shift_with_the_hole_eV": {"r²SCAN": 0.27, "LAK": 0.3, "HSE06": 0.29}}], "other_atoms_within_4_Å": {"columns": "the atom (and its neighbours), its distance from the defect in Å, its initial-state shift in r²SCAN, and the change in that from the perfect film, in eV", "rows": ["O 90 (InZn2) 1.97 -0.48 0.27", "O 127 (Zn4) 2.40 -0.05 0.06", "Zn 64 (4 O) 2.44 -0.42 0.13", "In 20 (6 O) 2.48 -0.21 0.23", "Zn 60 (5 O, was 4 O) 2.52 -0.12 0.34", "In 10 (6 O) 2.85 -0.43 0.33", "O 125 (In3Zn) 2.87 -0.65 -0.04", "Zn 53 (5 O) 3.07 -0.35 0.13", "O 161 (In4) 3.10 0.11 0.13", "O 105 (In4) 3.16 -0.69 0.19", "In 28 (5 O) 3.28 0.24 0.12", "O 141 (In2Zn) 3.46 -0.45 0.25", "O 133 (In3Zn) 3.51 -0.07 0.32", "O 73 (InZn3) 3.51 0.04 0.14", "In 42 (6 O) 3.64 0.02 0.07", "O 137 (In2Zn2) 3.66 -0.06 0.03", "O 155 (In3Zn) 3.72 0.12 0.04", "Zn 52 (4 O) 3.73 0.05 0.09", "In 37 (5 O) 3.82 -0.01 0.03", "O 91 (InZn3) 3.83 -0.17 0.27", "Zn 55 (4 O) 3.84 0.45 0.04"]}, "initial-state_shifts_in_r²SCAN_of_the_cell's_95_O_other_than_a_hydroxyl's": {"mean_change_from_the_perfect_film_of_the_11_within_4_Å_eV": 0.15, "greatest_eV": {"here": 0.79, "at_the_same_sites_in_the_perfect_film": 0.82}, "number_over_+0.8_eV": {"here": 0, "at_the_same_sites_in_the_perfect_film": 1}}, "rough_addition_to_the_shifts_beside_the_defect_if_it_were_alone,_with_no_background_or_free_carriers,_as_a_point_charge_in_the_film's_calculated_static_permittivity_eV": 0.18, "mean_seconds_for_one_hole_on_16_vCPUs,_with_the_last_two_starting_from_r²SCAN's_orbitals": {"the start in PBEsol": 490, "r²SCAN": 855, "LAK": 794, "HSE06": 2868}, "run_times": ["r²SCAN ground state, with core levels and field gradients, in VASP, 2 runs (168 to 169 atoms): 753 to 758 s each on 16 vCPUs (AMD EPYC, Intel Xeon).", "single points with a core hole in r²SCAN, then LAK, then HSE06, in VASP, 2 runs (169 atoms): 3,474 to 6,544 s each on 16 vCPUs (AMD EPYC).", "LAK ground state, with core levels and field gradients, in VASP (169 atoms): 691 s on 16 vCPUs (AMD EPYC).", "HSE06 ground state, with core levels and field gradients, in VASP (169 atoms): 2,583 s on 16 vCPUs (AMD EPYC)."]}